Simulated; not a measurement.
{"formula": "Y6Ge3TeSe2", "space_group": "C2/m", "property": "plasma frequency and Fermi velocity", "method": {"name": "r²SCAN+rVV10", "program": "The DFT code and BoltzTraP2 26.3.1", "known_error": "In our tests on 28 metals, its plasma frequencies missed the measured ones by 13% in the median and were mostly too high, most of all in the magnets Fe and FeSn, at 1.7 and 2.6 times the measured."}, "notes": ["BoltzTraP2 interpolated the bands from 4521 irreducible k-points. The sums over the Fermi surface are at 300 K, without spin–orbit coupling. The plasma frequency is Drude's, unscreened. All electrons are taken to have one mean free path λ, which isn't calculated. Correlations that make electrons heavier are left out."], "structure": {"cell": {"a": 18.239, "b": 4.152, "c": 8.392, "beta": 103.92}, "sites": [["Y", "4i", 0.1638, 0, 0.0918], ["Y", "4i", 0.1743, 0, 0.5774], ["Y", "4i", 0.4975, 0, 0.7686], ["Ge", "2a", 0, 0, 0], ["Ge", "4i", 0.3345, 0, 0.6681], ["Te", "2c", 0, 0, 0.5], ["Se", "4i", 0.3323, 0, 0.1651]], "relaxed_in": "r²SCAN+rVV10", "starting_structure": "a calculated one from the Alexandria database"}, "values": {"plasma_frequency_eV": 1.91, "rms_fermi_velocity_1e5_m_per_s": 5.45, "resistivity_times_mean_free_path_1e-16_ohm_m2": 76.4, "lowest_plasma_frequency_eV": 1.74, "highest_plasma_frequency_eV": 2.02, "resistivity_times_mean_free_path_along_best_axis_1e-16_ohm_m2": 69.0, "resistivity_times_mean_free_path_along_worst_axis_1e-16_ohm_m2": 88.9}, "ground_state": {"method": "r²SCAN+rVV10", "program": "dft", "energy_above_hull_meV_per_atom": 24, "magnetic_order": "none"}, "notes_on_the_results": {"notes": ["The plasma frequency is 2.02 eV at 14° from [101], 1.95 along b and 1.74 at 27° from c, with a root mean square of 1.91. On their own k-mesh, these sums have 0.12 states per eV and atom at the Fermi level.", "The resistivity times λ is 69.0 × 10⁻¹⁶ Ω m² at 13° from [101], 73.8 along b and 88.9 at 26° from c, with a harmonic mean of 76.4."]}, "run_times": {"this_property": ["r²SCAN+rVV10 single point with band energies, 11 runs (12 atoms, 160 k-points): from 15 s (bands at 85 k-points) to 76 s (bands at 1,507 k-points) on 16 vCPUs (AMD EPYC), summing to 7.8 min.", "BoltzTraP2, band interpolation and Boltzmann transport, 4 runs (12 atoms, 7 bands): from 3 s (85 irreducible k-points) to 9 s (1,453 irreducible k-points) on 4 vCPUs (Intel Xeon), summing to 18 s.", "BoltzTraP2, band interpolation and Boltzmann transport (12 atoms, 7 bands, 4,521 irreducible k-points): 46 s on 32 vCPUs (Intel Xeon).", "Together these used 2.5 vCPU-hours."]}}